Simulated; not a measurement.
{"formula": "RaPb2As2", "space_group": "R-3m", "property": "refractive index and optical absorption", "method": {"name": "r²SCAN with spin–orbit coupling, by independent particles, without excitons, local fields or phonons", "program": "dft"}, "notes": ["Optical spectrum by independent particles, in the DFT code with r²SCAN and spin–orbit coupling, on the structure that r²SCAN+rVV10 relaxed, without excitons, local fields or phonons. Each transition is smeared by 0.1 eV, which limits how well an onset is placed.", "The remaining notes are on the crystal's structure and ground state.", "Nearly all the compounds of Ra from which the hull is built are copies of like elements' compounds, so a missing competing phase is likelier than usual.", "The ground state's two gaps alone don't show whether spin–orbit coupling has inverted the bands.", "Without spin–orbit coupling, the gap in r²SCAN+rVV10 of a compound of Pb, Bi or Po can be far wider than the real one, as it is in PbTe and Bi₂Te₃."], "caution": "Some of these results are doubtful; see the notes after them.", "structure": {"cell": {"a": 4.408, "c": 29.117}, "sites": [["Ra", "3a", 0, 0, 0], ["Pb", "6c", 0, 0, 0.2111], ["As", "6c", 0, 0, 0.4083]], "relaxed_in": "r²SCAN+rVV10", "starting_structure": "a guess, made by putting other elements into another crystal's structure, with its cell estimated from like compounds, by learned potentials and a fit to DFT's volumes"}, "values": {"refractive_index_at_589_nm": null, "onset_of_direct_absorption_at_1_per_μm_eV": null}, "ground_state": {"method": "r²SCAN+rVV10", "program": "dft", "energy_above_hull_meV_per_atom": 0, "magnetic_order": "none"}, "notes_on_the_results": {"notes": ["Since the spectrum couldn't be moved to HSE06's gap, none of the figures in these notes is given as a value.", "The coupling has inverted r²SCAN's bands, as their symmetry shows, so the gap has closed and opened again. A shift would move such a gap the wrong way. So the spectrum isn't moved to HSE06's gap. r²SCAN's least direct gap is 0.11 eV with the coupling and 0.09 without, and its band gap 0.09 and 0.09.", "Averaged over polarisations, absorption reaches 1 per μm (10⁴ cm⁻¹) at 0.16 eV, which is 0.07 eV above the band gap of 0.09 eV, and 10 per μm at 1.17 eV. At 589 nm (2.10 eV) it is 31 per μm.", "Some polarisation reaches 1 per μm at 0.14 eV, and at 0.55 eV all of them do, a spread of 0.40 eV. By axis, it is first reached at 0.14 eV across c and 0.55 eV along c. In between, the strongest absorption falls back to 2.0 per μm, at 0.34 eV.", "Up to 7 eV, the mean ε₂, smoothed by 0.1 eV, has peaks of 5.1 at 0.2 eV and 23 at 3.1 eV.", "With the ions held, the mean permittivity is 24.92 in the static limit, for a long-wave index of 4.99 and a birefringence of 1.171. At 589 nm the mean refractive index is 4.36 (4.53 across c and 4.04 along c), with a birefringence of 0.492. That photon's energy lies above the direct gap, so the index there is the real part of a complex one, and can change fast with the wavelength. The mean index rises by 0.1331 from 656 to 486 nm, for an Abbe number of 25.3, which doesn't count, since the crystal absorbs at or near those wavelengths.", "Sunlight (AM1.5G) offers 69.0 mA/cm² above the band gap of 0.09 eV, of which a film 500 nm thick on a mirror, with no reflection at its front, absorbs 67.2. With only the radiative loss of a perfect absorber with that gap, the film's efficiency would be 0.2%.", "Without the coupling, by the same functional and shift, absorption would reach 1 per μm at 0.56 eV, which is 0.47 eV above its band gap of 0.09 eV; the spread between polarisations would be 0.28 eV; at 589 nm the absorption would be 29 per μm and the index 4.81; the film's efficiency would be 0.1%.", "Local fields would lower the index and the absorption most for light polarised perpendicular to its layers. With the coupling the unshifted direct gap is under 0.15 eV. In this sum one k-point at so narrow a gap stands for its whole cell of the mesh, or is missed, so the absorption near the edge and the permittivity can be out several times over."], "on_the_method": {"known_error": "Our tests don't cover a spectrum that fails its checks."}}, "run_times": {"this_property": ["r²SCAN single point, 2 runs (5 atoms): 8 s (50 k-points) and 19 s (675 k-points) on 4 vCPUs.", "r²SCAN single point with band energies, 3 runs (5 atoms, 338 k-points): from 10 s (bands at 3 k-points) to 28 s (bands at 156 k-points) on 4 vCPUs, summing to 57 s.", "HSE06 single point with band energies, 3 runs (5 atoms, 100 k-points): from 14 s (bands at 3 k-points) to 16 s (bands at 4 k-points) on 16 vCPUs (AMD EPYC), summing to 45 s.", "r²SCAN+SOC single point with band energies (5 atoms, 200 k-points, with a search for the band edges over many further k-points): 50 s on 16 vCPUs (AMD EPYC).", "r²SCAN+SOC ground state and band symmetries (5 atoms, 6×6×6 k-mesh): 27 s on 16 vCPUs (AMD EPYC).", "r²SCAN+SOC single point with independent-particle optics (5 atoms, 196 k-points, 12,544-point k-mesh for the optics, 68 empty bands): 25 min on 32 vCPUs (Intel Xeon).", "r²SCAN single point with independent-particle optics (5 atoms, 196 k-points, 12,544-point k-mesh for the optics, 34 empty bands): 3.3 min on 16 vCPUs (Intel Xeon).", "r²SCAN single point with independent-particle optics (5 atoms, 432 k-points, 34 empty bands, k·p interpolation between the k-points): 6.3 min on 4 vCPUs (Intel Xeon).", "Together these used 15 vCPU-hours."]}}